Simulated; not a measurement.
{"formula": "La2GeAs", "space_group": "Cmcm", "property": "plasma frequency and Fermi velocity", "method": {"name": "r²SCAN+rVV10", "program": "The DFT code and BoltzTraP2 26.3.1", "known_error": "In our tests on 28 metals, its plasma frequencies missed the measured ones by 13% in the median and were mostly too high, most of all in the magnets Fe and FeSn, at 1.7 and 2.6 times the measured."}, "notes": ["BoltzTraP2 interpolated the bands from 1076 irreducible k-points. The sums over the Fermi surface are at 300 K, without spin–orbit coupling. The plasma frequency is Drude's, unscreened. All electrons are taken to have one mean free path λ, which isn't calculated. Correlations that make electrons heavier are left out."], "structure": {"cell": {"a": 4.479, "b": 24.125, "c": 4.212}, "sites": [["La", "4c", 0, 0.0654, 0.25], ["La", "4c", 0, 0.3128, 0.25], ["Ge", "4c", 0, 0.4634, 0.25], ["As", "4c", 0, 0.1877, 0.25]], "relaxed_in": "r²SCAN+rVV10", "starting_structure": "a calculated one from the Alexandria database"}, "values": {"plasma_frequency_eV": 2.21, "rms_fermi_velocity_1e5_m_per_s": 3.59, "resistivity_times_mean_free_path_1e-16_ohm_m2": 36.9, "lowest_plasma_frequency_eV": 1.81, "highest_plasma_frequency_eV": 2.8, "resistivity_times_mean_free_path_along_best_axis_1e-16_ohm_m2": 22.4, "resistivity_times_mean_free_path_along_worst_axis_1e-16_ohm_m2": 57.8}, "ground_state": {"method": "r²SCAN+rVV10", "program": "dft", "energy_above_hull_meV_per_atom": 22, "magnetic_order": "none"}, "notes_on_the_results": {"notes": ["The plasma frequency is 2.80 eV along c, 1.89 along a and 1.81 along b, with a root mean square of 2.21. On their own k-mesh, these sums have 0.41 states per eV and atom at the Fermi level.", "The resistivity times λ is 22.4 × 10⁻¹⁶ Ω m² along c, 51.8 along a and 57.8 along b, with a harmonic mean of 36.9."]}, "run_times": {"this_property": ["r²SCAN+rVV10 single point with band energies, 7 runs (8 atoms, 196 k-points): from 11 s (bands at 80 k-points) to 44 s (bands at 1,076 k-points) on 16 vCPUs (AMD EPYC), summing to 2.6 min.", "BoltzTraP2, band interpolation and Boltzmann transport, 4 runs (8 atoms, 5 bands): from 4 s (80 irreducible k-points) to 13 s (1,076 irreducible k-points) on 4 vCPUs (AMD EPYC), summing to 27 s.", "Together these used 43 vCPU-minutes."]}}